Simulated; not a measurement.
{"formula": "Ba2Ag3US6", "space_group": "C2/m", "property": "effective masses", "method": {"name": "r²SCAN+rVV10 without spin–orbit coupling or phonons, as the bare bands' conductivity masses, averaged over each edge's carriers at 300 K", "program": "The DFT code and BoltzTraP2 26.3.1"}, "notes": ["A carrier's mass is the harmonic mean over directions.", "The distance to the next band is the least at one k-point, among the states within 0.1 eV of the edge.", "The masses are averaged over magnetic domains.", "The moments are held in their order, which a real crystal may have lost at 300 K. Another order, even of nearly the same energy, can halve or double a heavy mass.", "In reality an actinide's 5f bands are much changed by spin–orbit coupling and by correlation, which are left out, so the figures for any edge that is made of them are only a rough guide.", "The remaining notes are on the crystal's structure and ground state.", "A partly filled 5f shell has several states in r²SCAN, and a calculation can end in one that is up to 0.1 eV per atom above the lowest, with another gap and another ranking of the magnetic orders.", "The ground state's moments on uranium are the spins alone, without the orbital moments that spin–orbit coupling brings. The real moments on uranium, and their order, may be quite different, or they may vanish.", "r²SCAN puts the filled 5f levels of uranium too high and the empty ones too low, so the real gap may be much wider than r²SCAN's.", "r²SCAN+rVV10 can choose the wrong magnetic order, or give one to a crystal that really has none."], "caution": "Some of these results are doubtful; see the notes after them.", "structure": {"cell": {"a": 7.425, "b": 14.074, "c": 6.024, "beta": 113.13}, "sites": [["Ag", "2a", 0, 0, 0], ["Ag", "4g", 0, 0.378, 0], ["Ba", "4h", 0, 0.1778, 0.5], ["U", "2d", 0, 0.5, 0.5], ["S", "4i", 0.2505, 0, 0.6996], ["S", "8j", 0.2229, 0.3605, 0.7812]], "relaxed_in": "r²SCAN+rVV10", "starting_structure": "a calculated one from the Alexandria database"}, "values": {"electron_mass_mₑ": 5.8, "electron_masses_by_direction_mₑ": {"along b": 4.4, "at 5° from the normal to the ab plane": 5.9, "at 5° from a": 8.1}, "electron_density_of_states_mass_mₑ": 7.3, "effective_density_of_conduction_states_at_300_K_per_cm3": 5e+20, "distance_to_the_next_conduction_band_of_its_spin_eV": 0.01, "hole_mass_mₑ": 1.3, "hole_masses_by_direction_mₑ": {"at 4° from [101]": 0.61, "along b": 2.2, "at 17° from [10−1]": 6.3}, "hole_density_of_states_mass_mₑ": 1.9, "effective_density_of_valence_states_at_300_K_per_cm3": 6.5e+19, "distance_to_the_next_valence_band_of_its_spin_eV": 0.04}, "ground_state": {"method": "r²SCAN+rVV10", "program": "dft", "energy_above_hull_meV_per_atom": 39, "magnetic_order": "antiferromagnetic", "kind_of_order_is_decided_in_this_method": false}, "notes_on_the_results": {"notes": ["The magnetic cell is twice as large as the crystal's primitive cell. That folds the bands, so the next band can be the same one, brought from another wavevector.", "The remaining notes are on the crystal's structure and ground state.", "The magnetic order is undecided, since the lowest states are too close to rank with confidence.", "The gap depends on the order: in r²SCAN+rVV10 and on the same k-points, another state, with a net moment of 1.0 μB per formula unit, has a gap that is 0.09 eV narrower."], "on_the_method": {"known_error": "We have no test on magnets or on bands as narrow as its electrons', whose masses depend strongly on the functional, and whose real carriers often hop as small polarons."}}, "run_times": {"this_property": ["r²SCAN+rVV10 single point with band energies, 8 runs (24 atoms, 80 k-points, spin-polarised): from 48 s (bands at 1 k-point) to 3.3 min (bands at 160 k-points) on 16 vCPUs (Intel Xeon), summing to 17 min.", "BoltzTraP2, band interpolation and Boltzmann transport (24 atoms, 20 bands, 584 irreducible k-points): 8 s on 4 vCPUs (AMD EPYC).", "Together these used 4.6 vCPU-hours."]}}